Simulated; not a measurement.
{"formula": "BaSrPdAu", "space_group": "Amm2", "property": "relaxed structure and formation energy", "method": {"name": "r²SCAN", "program": "dft", "known_error": "On alloys and other crystals with few anions or none in our tests, it missed measured formation enthalpies by 0.05 eV per atom and volumes by 1.5% on average. Its competing phases and elements may have used any of our builds. Put on one zero, their energies agreed within 0.13 meV per atom in nine of ten, but about one magnetic run in fifty ended in another state."}, "notes": ["A learned potential took the relaxation's first steps, and DFT finished it. No distortion of lower symmetry was looked for, except any that an order of spins or orbitals brings, so the crystal may be unstable against one.", "The values with spin–orbit coupling rest on a further run, with no atom moved. All the others leave it out.", "The hull is built from a list of measured and predicted phases of these elements, in the same method. Most of those were relaxed by a learned potential and then loosely by DFT, which in a few left the potential's cell as it was.", "In our tests the cohesive energies of 22 transition metals missed by 0.4 eV per atom on average, and a compound carries its elements' errors in proportion.", "The states at the Fermi level are averaged over about 0.1 eV.", "Our list of phases has no other structure of this formula, so none was compared."], "structure": {"cell": {"a": 4.736, "b": 4.383, "c": 11.677}, "sites": [["Ba", "2a", 0, 0, 0], ["Sr", "2b", 0.5, 0, 0.2773], ["Pd", "2a", 0, 0, 0.7147], ["Au", "2b", 0.5, 0, 0.5705]], "relaxed_in": "r²SCAN", "before_relaxation": {"source": "a calculated one from the Alexandria database", "space_group": "Amm2", "cell": {"a": 4.778, "b": 4.396, "c": 11.822}, "sites": [["Ba", "2a", 0, 0, 0], ["Sr", "2b", 0.5, 0, 0.277], ["Pd", "2a", 0, 0, 0.7169], ["Au", "2b", 0.5, 0, 0.5707]]}}, "values": {"formation_energy_eV_per_atom": -0.706, "energy_above_hull_meV_per_atom": 8, "cohesive_energy_eV_per_atom": 3.54, "band_gap_eV": 0.0, "states_at_fermi_level_per_eV_per_atom": 0.44, "unenhanced_sommerfeld_coefficient_mJ_per_K2_per_mol_of_atoms": 1.03, "density_g_per_cm3": 7.24, "volume_Å3_per_atom": 30.3, "magnetic_order": "none", "formation_energy_with_spin_orbit_eV_per_atom": -0.702, "band_gap_with_spin_orbit_eV": 0.0, "states_at_fermi_level_with_spin_orbit_per_eV_per_atom": 0.43, "dimensions_of_bonding": 3, "is_polar": true, "nearest_neighbours_Å": {"Pd–Au": 2.91, "Sr–Au": 3.26, "Ba–Pd": 3.33}, "neighbours": {"Ba": "3 Pd at 3.33 Å, 4 Au at 3.33 Å and 6 Sr (2 at 4.01 and 4 at 4.14 Å)", "Sr": "3 Au (2 at 3.26 and 1 at 3.42 Å), 4 Pd at 3.31 Å and 6 Ba (2 at 4.01 and 4 at 4.14 Å)", "Pd": "2 Au at 2.91 Å (109° apart), 4 Sr at 3.31 Å and 3 Ba at 3.33 Å", "Au": "2 Pd at 2.91 Å (109° apart), 3 Sr (2 at 3.26 and 1 at 3.42 Å) and 4 Ba at 3.33 Å"}, "lowest_mixture_of_other_formulas": [{"formula": "Ba2PdAu", "space_group": "P2_1/m", "share_of_atoms": 0.5, "formation_energy_eV_per_atom": -0.693, "structure_is_from": "OQMD"}, {"formula": "Sr2PdAu", "space_group": "P2_1/m", "share_of_atoms": 0.5, "formation_energy_eV_per_atom": -0.735, "structure_is_from": "Alexandria"}], "energy_above_that_mixture_meV_per_atom": 8}, "notes_on_the_results": {"notes": ["The formation energy is relative to bcc Ba, fcc Sr (ferromagnetic in r²SCAN, unlike the real metal; the moments lower that metal by about 8 meV per Sr atom), fcc Pd (ferromagnetic in r²SCAN, unlike the real metal; the moments lower that metal by about 10 meV per Pd atom) and fcc Au.", "No lower state came from starting with parallel spins."]}, "run_times": {"relaxation_and_ground_state": ["The learned potential PET-MAD, first guess at the structure, which DFT may not use (4 atoms): 7 s on 4 vCPUs (AMD EPYC).", "r²SCAN single point, 4 runs (4 atoms): from 6 s (270 k-points, light settings) to 14 s (270 k-points, spin-polarised, light settings) on 4 vCPUs (AMD EPYC), summing to 36 s.", "r²SCAN relaxation (4 atoms, 320 k-points, 5 steps): 14 s on 4 vCPUs (AMD EPYC).", "r²SCAN relaxation (4 atoms, 1,728 k-points, 6 steps): 28 s on 16 vCPUs (AMD EPYC).", "r²SCAN single point with band energies (4 atoms, 420 k-points, bands at 268 k-points): 14 s on 4 vCPUs (AMD EPYC).", "r²SCAN single point with density of states (4 atoms, 1,296 k-points): 43 s on 4 vCPUs (AMD EPYC).", "r²SCAN+SOC single point with density of states (4 atoms, 1,296 k-points): 37 s on 16 vCPUs (AMD EPYC).", "Together these used 25 vCPU-minutes."]}}